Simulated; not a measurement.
{"material": "amorphous Ge₀.₉Zr₀.₁O₂ on monolayer WSe₂", "family": "amorphous insulators on monolayer channels", "design": {"channel": "WSe2", "host": "Ge", "guest": "Zr", "share": 0.1, "nitrogen": 0}, "what": "band alignment of amorphous Ge₀.₉Zr₀.₁O₂ and monolayer WSe₂, as the mean of 16 stacks", "method": "A stack is periodic, with one perfect trigonal prismatic sheet of 12 formula units between the two faces of a film of the insulator. The film was melted and quenched alone by the learned potential PET-MAD, with every mass set to 25 u, and four hydrogens on each face, which extra anions balance (two H₂O in an oxide). Restraints kept it within 21 Å, the anions apart, and each hydrogen on an anion near its face. That potential, with D3's dispersion, laid the sheet on the film and set the stack's height. Then r²SCAN+rVV10 relaxed its atoms for up to about eight steps at Γ, and r²SCAN at one other k-point lined up the sheet and the film's middle by the potentials at their atoms. The insulator's edges are medians over 6 cells of the glass alone, which PET-MAD quenched and r²SCAN relaxed. They are from PBE0 with 1/ε∞ of exact exchange, in one snapshot of PET-MAD's zero-point and 300 K vibrations. The sheet is cut from the 2H crystal, as r²SCAN+rVV10 relaxes that. Its edges are the free sheet's in HSE06, each moved as spin–orbit coupling moves r²SCAN's. The code is our DFT code, but for the crystal, the spin–orbit shifts and the glass's ε∞, which are VASP's. The optical permittivity is from r²SCAN in VASP.", "check_against_measurements": {"summary": "This method failed its check, against 20 barriers for holes by photoemission on MoS₂ and WS₂ of one or more layers. A change of insulator was 1.31 eV off (root mean square), where 0.5 was allowed and predicting no change gives 1.28. The values were 1.0 eV off, and the worst, one each of TiO₂ and ZnO, 2.5 eV. Three changes of channel on silica were 0.95 eV off, against 0.57. Six conduction edges by internal photoemission were from 0.4 eV too low to 1.4 eV too high. These figures are from before hydrogen was tethered to the anions in the melt. The channel's gap, which the barrier for electrons subtracts, is unchecked, as are the density, the permittivity and the bonds.", "properties": {}}, "caveats": ["The barriers rest on the dipoles of the film's faces, which the potential and the assumed amount of hydrogen set, and the standard errors leave that out. The potential feels no long-range field, and nothing keeps a film unpolarised. So a stack's barriers are for the film's middle, between faces whose own can differ by 2 eV. An insulator that is grown on a sheet may meet it quite differently, and its screening of the sheet's gap isn't included.", "A stack has a gap if r²SCAN gives it over 0.3 eV at its one k-point. The others are averaged in, and the mean is unsound if they are the majority.", "By our own rule, a cell is partly crystallised if its cations' strongest Bragg peak is over half a perfect crystal's. Glassy ones have 0.15 to 0.4 of it, and some lie between.", "The hybrid's gaps of these glasses can miss those of real films by about 2 eV either way. Silica's is 9.9 eV against a measured 8.9 (Afanas'ev and Stesmans, 2000).", "The quick quench leaves defects in some films, such as molecules of water, or silicon with under four anions."], "percent_of_stacks_with_a_gap": 100.0, "channel_gap_ev": 1.763, "values": {"electron_barrier_ev": 0.016, "hole_barrier_ev": 4.746, "insulator_gap_ev": 6.525, "density_g_cm3": 3.614, "optical_permittivity": 2.65}, "standard_errors_of_sampling": {"electron_barrier_ev": 0.101, "hole_barrier_ev": 0.139, "insulator_gap_ev": 0.143, "density_g_cm3": 0.071, "optical_permittivity": 0.043}, "standard_deviation_between_stacks_ev": 0.34, "with_the_glass_edges_from": {"r2scan": {"electron_barrier_ev": -1.039, "hole_barrier_ev": 2.968}, "hse06": {"electron_barrier_ev": -0.675, "hole_barrier_ev": 3.761}, "dielectric_dependent_pbe0_at_rest": {"electron_barrier_ev": 0.144, "hole_barrier_ev": 4.952}}, "partly_crystallised_but_counted_with_the_rest": {"stacks": "0 of 16", "cells_of_the_glass": "0 of 6"}, "estimate_for_four_sheets": {"how": "No such stack was calculated. Four free sheets' edges are placed by the potentials at their outermost sheet's atoms, in the monolayer's line-up. They are from a 6×6 k-mesh, which can widen the gap by about 0.1 eV.", "electron_barrier_ev": 0.132, "hole_barrier_ev": 4.803, "channel_gap_ev": 1.59}, "definitions": "The barrier for holes is the channel's valence edge less the insulator's, and that for electrons is the insulator's conduction edge less the channel's. By our own rule, the glass's valence edge passes over one filled level for every 20 anions, which in oxides usually puts it 0.2 to 0.7 eV under the highest, and with nitrogen can put it further. Its conduction edge passes over up to as many empty levels that are spread over fewer than ten atoms.", "run_times": ["r²SCAN and HSE06 on the channel in our DFT code, 2 runs (3 to 12 atoms): 24 to 45 s each on 16 vCPUs (AMD EPYC, Intel Xeon).", "melt, quench and vibrations of the glass with PET-MAD, 6 runs (114 atoms): 2,086 to 2,244 s each on 4 vCPUs (AMD EPYC).", "r²SCAN relaxation of the glass in our DFT code, 6 runs (114 atoms): 181 to 609 s each on 16 vCPUs (AMD EPYC, Intel Xeon).", "levels of the glass in our DFT code, once with HSE06 and twice with dielectric-dependent PBE0, 6 runs (114 atoms): 412 to 1,887 s each on 16 vCPUs (AMD EPYC, Intel Xeon).", "melt and quench of the film with PET-MAD, 16 runs (144 atoms): 1,118 to 3,330 s each on 4 vCPUs (AMD EPYC, Intel Xeon).", "relaxation of the sheet on the film with PET-MAD and D3, 16 runs (180 atoms): 287 to 1,591 s each on 4 vCPUs (AMD EPYC, Intel Xeon).", "r²SCAN+rVV10 relaxation of the stack in our DFT code, 16 runs (180 atoms): 99 to 253 s each on 16 vCPUs (AMD EPYC, Intel Xeon)."]}